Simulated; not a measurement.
{"formula": "Sc6Ir5Au", "space_group": "Cmmm", "property": "Mössbauer parameters", "of": {"nucleus": "193Ir"}, "method": {"name": "r²SCAN", "program": "dft", "known_error": "These runs use the DFT code's usual PAW data, as the ground state did."}, "notes": ["The hyperfine field rests on the calculated magnetic order, leaves out its orbital and dipolar parts, which can be as large, and isn't given as a value. It has hardly been tested at this nucleus, and may be several times off.", "Spin–orbit coupling is left out, which can move the gradients at and beside Ir and Au. In our tests it moved some heavy elements' by next to nothing, and Bi's in Bi₂Se₃ by over half.", "The gradients are those of the magnetic state, whose order, uneven filling of the orbitals or slight distortion can give a site a gradient or an asymmetry that the structure's symmetry forbids."], "caution": "Some of these results are doubtful; see the notes after them.", "structure": {"cell": {"a": 4.619, "b": 13.857, "c": 6.385}, "sites": [["Sc", "4k", 0, 0, 0.2449], ["Sc", "8n", 0, 0.3306, 0.2486], ["Ir", "2b", 0.5, 0, 0], ["Ir", "4i", 0, 0.1662, 0], ["Ir", "4j", 0, 0.1666, 0.5], ["Au", "2c", 0.5, 0, 0.5]], "relaxed_in": "r²SCAN", "starting_structure": "a calculated one from the Alexandria database"}, "values": {"sites": {"Ir1": {"isomer_shift_mm_per_s": 1.39, "quadrupole_splitting_mm_per_s": null, "contact_hyperfine_field_T": null}, "Ir2": {"isomer_shift_mm_per_s": 1.09, "quadrupole_splitting_mm_per_s": -0.97, "Vzz_1e21_V_per_m2": -6.24, "asymmetry": 0.2, "Vzz_axis": "along c", "contact_hyperfine_field_T": null}, "Ir3": {"isomer_shift_mm_per_s": 1.45, "quadrupole_splitting_mm_per_s": -0.79, "Vzz_1e21_V_per_m2": -5.14, "asymmetry": 0.09, "Vzz_axis": "along c", "contact_hyperfine_field_T": null}}, "mean_isomer_shift_mm_per_s": 1.3}, "ground_state": {"method": "r²SCAN", "program": "dft", "energy_above_hull_meV_per_atom": 35, "magnetic_order": "ferromagnetic", "kind_of_order_is_decided_in_this_method": false}, "notes_on_the_results": {"notes": ["The parameters are for atoms at rest. Velocities are for the γ ray of 73 keV. The splitting has the sign of eQVzz, for the ground level's tabulated quadrupole moment Q of +751 mb (Stone, IAEA, INDC(NDS)-0833, 2021). A site's number counts its element's sites in the structure's order.", "At Ir1 the quadrupole splitting comes out as 0.30 mm/s in size. That isn't given as a value, since a coarser mesh of k-points changes it by 0.18 mm/s.", "At Ir1 the calculation gives a contact hyperfine field of +34.1 T, counted as positive along the crystal's net spin moment.", "At Ir2, a coarser mesh of k-points changes the quadrupole splitting by 0.15 mm/s.", "At Ir2 the calculation gives a contact hyperfine field of +27.3 T, counted as positive along the crystal's net spin moment.", "At Ir3, a coarser mesh of k-points changes the quadrupole splitting by 0.10 mm/s.", "At Ir3 the calculation gives a contact hyperfine field of +4.8 T, counted as positive along the crystal's net spin moment.", "By Löwdin's projections in the DFT code, Ir2's d orbitals hold 8.12 electrons, and dxy + dx²−y² − (dxz + dyz)/2 − dz² is +0.03, with z along the axis of Vzz; Ir3's d orbitals hold 8.16 electrons, and dxy + dx²−y² − (dxz + dyz)/2 − dz² is +0.08, with z along the axis of Vzz. These counts move charge from anions to cations, so they compare only between sites with like neighbours, and to about 0.03 electron. A positive imbalance makes Vzz more positive, but uneven p orbitals, which aren't counted, often outweigh it.", "The isomer shift is against Ir metal, from the density at the nucleus by a straight line that is fitted to the measured shifts of 7 sites. So few sites make the known error itself unsure, and five of them are complex ions, which we calculated in salts of our own choice.", "The remaining notes are on the crystal's structure and ground state.", "The magnetic order is undecided, since the lowest states are too close to rank with confidence. DFT often gives a metal weak moments that the real one lacks, so this one's may not be real."]}, "run_times": {"this_property": ["r²SCAN single point with electric field gradients (12 atoms, 900 k-points, spin-polarised): 48 s on 16 vCPUs (AMD EPYC).", "r²SCAN single point with electric field gradients on a coarser k-mesh as a check (12 atoms, 432 k-points, spin-polarised): 3.8 min on 4 vCPUs (Intel Xeon).", "r²SCAN single point (12 atoms, 432 k-points, spin-polarised): 67 s on 16 vCPUs (Intel Xeon).", "Together these used 46 vCPU-minutes."]}}